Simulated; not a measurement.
{"formula": "KZnMnBr5", "space_group": "C2/c", "property": "band gap", "method": {"name": "HSE06, without phonons or spin–orbit coupling", "program": "dft"}, "notes": ["Whether the gap is direct is judged in the zone of the magnetic cell, which is twice as large as the crystal's primitive cell and folds its bands.", "Excitations within a partly filled d shell can absorb light far below this gap.", "The remaining notes are on the crystal's structure and ground state.", "r²SCAN+U+rVV10 can choose the wrong magnetic order, or give one to a crystal that really has none."], "values": {"band_gap_eV": 4.32, "gap_type": "indirect", "least_direct_gap_eV": 4.48, "sizes_of_the_largest_moments_within_atomic_spheres_μB": {"Mn": 4.5}}, "structure": {"cell": {"a": 9.016, "b": 11.936, "c": 9.579, "beta": 112.19}, "sites": [["K", "4e", 0, 0.3506, 0.25], ["Zn", "4e", 0, 0.6852, 0.25], ["Mn", "4a", 0, 0, 0], ["Br", "4e", 0, 0.0799, 0.25], ["Br", "8f", 0.1225, 0.2047, 0.6134], ["Br", "8f", 0.1874, 0.4294, 0.9473]], "relaxed_in": "r²SCAN+U+rVV10 (U = 1.7 eV on Mn)", "starting_structure": "a calculated one from the Alexandria database"}, "ground_state": {"method": "r²SCAN+U+rVV10", "program": "dft", "energy_above_hull_meV_per_atom": 24, "band_gap_eV": 3.66, "magnetic_order": "antiferromagnetic"}, "notes_on_the_results": {"on_the_method": {"known_error": "We have no test on such salts of divalent manganese, and in our tests on ten ionic halides without moments, to which it gave 4 to 6 eV, HSE06 was 1.1 to 2.6 eV narrower than the measured band gap."}}, "run_times": {"this_property": ["HSE06 single point with band energies (32 atoms, 6 k-points, bands at 7 k-points, spin-polarised): 1.9 min on 32 vCPUs (Intel Xeon)."]}}